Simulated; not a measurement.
{"formula": "C16H12FNO5S", "space_group": "P-1", "property": "effective masses", "method": {"name": "r²SCAN+rVV10 without spin–orbit coupling or phonons, as the bare bands' conductivity masses, averaged over each edge's carriers at 300 K", "program": "The DFT code and BoltzTraP2 26.3.1"}, "notes": ["A carrier's mass is the harmonic mean over directions.", "The distance to the next band is the least at one k-point, among the states within 0.1 eV of the edge.", "A density-of-states mass gives the effective density of states at 300 K, and can lie under the conductivity mass where a band isn't parabolic.", "Values are capped at 50 mₑ. A heavier mass is only rough, and the interpolation's noise can make it far too light.", "Coordinates of k are in the reciprocal axes of the conventional cell.", "The remaining notes are on the crystal's structure and ground state.", "In a crystal of molecules, the gap in r²SCAN+rVV10 was typically 35 to 45% narrower than by G₀W₀ in our tests."], "caution": "The crystal's structure or ground state is in some doubt; see the notes after the results.", "values": {"electron_mass_mₑ": 12, "electron_masses_by_direction_mₑ": {"at 12° from [011]": 8.3, "at 3° from [01−1]": 9.9, "at 6° from the normal to the bc plane": 28}, "electron_density_of_states_mass_mₑ": 7.3, "effective_density_of_conduction_states_at_300_K_per_cm3": 5e+20, "conduction_bottom_at": "zone-boundary point k = (0.5, 0, 0.5)", "distance_to_the_next_conduction_band_eV": 0.0, "hole_mass_mₑ": 34, "hole_masses_by_direction_mₑ": {"at 17° from [1−11]": 18, "at 24° from [11−1]": 43, "at 17° from [1−1−1]": "over 50"}, "hole_density_of_states_mass_mₑ": 9.7, "effective_density_of_valence_states_at_300_K_per_cm3": 7.5e+20, "valence_top_at": "zone-boundary point k = (0, 0.5, 0)", "distance_to_the_next_valence_band_eV": 0.08}, "structure": {"cell": {"a": 7.941, "b": 8.875, "c": 11.246, "alpha": 91.39, "beta": 71.61, "gamma": 80.84}, "sites": [["C", "2i", 0.0593, 0.2587, 0.3914], ["C", "2i", -0.0232, 0.3565, 0.862], ["C", "2i", 0.0452, 0.4383, 0.7577], ["C", "2i", 0.194, 0.6873, 0.1155], ["C", "2i", 0.1636, 0.1192, 0.4246], ["C", "2i", 0.0784, 0.3195, 0.9421], ["C", "2i", 0.2045, 0.9809, 0.3517], ["C", "2i", 0.2117, 0.1256, 0.5334], ["C", "2i", 0.2104, 0.4844, 0.7328], ["C", "2i", 0.2888, 0.8493, 0.3884], ["C", "2i", 0.244, 0.3657, 0.9175], ["C", "2i", 0.2572, 0.9507, 0.7839], ["C", "2i", 0.2931, 0.9948, 0.5712], ["C", "2i", 0.3303, 0.8574, 0.4984], ["C", "2i", 0.3088, 0.4486, 0.8143], ["C", "2i", 0.3473, 0.9627, 0.8807], ["H", "2i", 0.0047, 0.7704, 0.6769], ["H", "2i", 0.0416, 0.6777, 0.5256], ["H", "2i", 0.0251, 0.2564, 0.023], ["H", "2i", 0.168, 0.9751, 0.2668], ["H", "2i", 0.1871, 0.2324, 0.5893], ["H", "2i", 0.2634, 0.5429, 0.6493], ["H", "2i", 0.3223, 0.7408, 0.3329], ["H", "2i", 0.2466, -0.0182, 0.9737], ["H", "2i", 0.3236, 0.3377, 0.9788], ["H", "2i", 0.4354, 0.8532, 0.8767], ["H", "2i", 0.4381, 0.4847, 0.7964], ["H", "2i", 0.5707, -0.0521, 0.1368], ["O", "2i", -0.0473, 0.4561, 0.6711], ["O", "2i", 0.1211, 0.8995, 0.796], ["O", "2i", 0.2982, 0.3449, 0.1935], ["O", "2i", 0.2868, 0.4423, 0.4054], ["O", "2i", 0.3512, 1.0046, 0.6746], ["N", "2i", 0.3332, 0.7229, 0.0981], ["S", "2i", 0.1983, 0.3933, 0.3224], ["F", "2i", 0.4104, 0.7316, 0.5362]], "relaxed_in": "r²SCAN+rVV10", "starting_structure": "a measured one from the Crystallography Open Database"}, "ground_state": {"method": "r²SCAN+rVV10", "program": "dft", "energy_above_hull_meV_per_atom": 297, "magnetic_order": "none"}, "notes_on_the_results": {"notes": ["Holes, whose edge lies at the zone-boundary point k = (0, 0.5, 0): 18.2 mₑ at 17° from [1−11], 42.6 at 24° from [11−1] and 93 at 17° from [1−1−1], with a harmonic mean of 33.6. Their density-of-states mass, with all bands and valleys, is 9.66 mₑ. At the edge's own wavevector, the next band lies 0.24 eV lower. Among the states within 0.1 eV of the edge, that vertical distance falls to about 0.08 eV.", "The remaining notes are on the crystal's structure and ground state.", "The crystal's relaxation moved far from the starting structure.", "Its volume ends 5% smaller than in the measured structure from which it began. The calculation leaves out thermal and zero-point expansion."], "on_the_method": {"known_error": "We have no test on crystals of molecules or on bands as narrow as its electrons' and holes', whose masses depend strongly on the functional, and whose real carriers often hop as small polarons."}}, "run_times": {"this_property": ["r²SCAN+rVV10 single point with band energies, 4 runs (72 atoms, 18 k-points): from 60 s (bands at 46 k-points) to 2.4 min (bands at 320 k-points) on 16 vCPUs (Intel Xeon), summing to 6.4 min.", "BoltzTraP2, band interpolation and Boltzmann transport (72 atoms, 5 bands, 109 irreducible k-points): 2 s on 4 vCPUs (AMD EPYC).", "Together these used 1.7 vCPU-hours."]}}